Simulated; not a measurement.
{"formula": "Cd4ZnTe5", "space_group": "R3m", "property": "large polarons", "method": {"name": "r²SCAN+rVV10, by Fröhlich's model and Feynman's solution of it, from the band masses, the Born charges and the vibrations at Γ, with the response to a field in r²SCAN", "program": "dft", "known_error": "In our tests on six simple semiconductors and halides, the electrons' coupling lay within 20% of the value that follows from measurements in five (listed by Devreese, arXiv:cond-mat/0004497) and was half of it in CuCl (whose measured phonon we took from memory), and holes, edges of d or f bands and compounds of Pb, Bi or Po weren't tested."}, "notes": ["Spin–orbit coupling is left out. Where the edge is made of the p, d or f levels of Te, it can change a mass severalfold, and the other values change with the mass.", "Masses are in electron masses, at the polar phonons' energy from each band edge, and α is the Fröhlich coupling. The model leaves out short-range forces, which can trap a carrier whatever its α.", "The remaining notes are on the crystal's structure and ground state.", "Without spin–orbit coupling, a narrow gap in r²SCAN+rVV10 of a compound of Sb, Te, Hg or Tl can be too wide as well as too narrow.", "With spin–orbit coupling a gap in r²SCAN+rVV10 is usually too narrow, so it needn't be nearer the real one than the gap without."], "caution": "Some of these results are doubtful; see the notes after them.", "structure": {"cell": {"a": 4.543, "c": 55.94}, "sites": [["Cd", "3a", 0, 0, 0], ["Cd", "3a", 0, 0, 0.1969], ["Cd", "3a", 0, 0, 0.4015], ["Cd", "3a", 0, 0, 0.5985], ["Zn", "3a", 0, 0, 0.7997], ["Te", "3a", 0, 0, 0.1465], ["Te", "3a", 0, 0, 0.3512], ["Te", "3a", 0, 0, 0.5482], ["Te", "3a", 0, 0, 0.7526], ["Te", "3a", 0, 0, 0.9497]], "relaxed_in": "r²SCAN+rVV10", "starting_structure": "a calculated one from the Alexandria database"}, "values": {"electron_frohlich_coupling": 0.295, "electron_polaron_binding_meV": 6.3, "electron_polaron_mass_m_e": 0.1, "hole_frohlich_coupling": 0.648, "hole_polaron_binding_meV": 14, "hole_polaron_mass_m_e": 0.52, "mean_longitudinal_polar_phonon_meV": 21}, "ground_state": {"method": "r²SCAN+rVV10", "program": "dft", "energy_above_hull_meV_per_atom": 14, "magnetic_order": "none"}, "notes_on_the_results": {"notes": ["ε∞ is 7.61 and ε₀ is 10.6, and 1/ε∞ − 1/ε₀, as a mean over directions, is 0.0372. The longitudinal polar modes that screen most lie at about 22 meV.", "Electrons, at Γ: the conductivity mass is 0.098, and α uses ⟨√m⟩² = 0.098. Summed over the polar modes, α is 0.29, and with a mean phonon of 21 meV the length √(ħ/2mω) is 42.9 Å. The polaron is bound by 6.3 meV, and its mass is 0.10.", "Holes, at Γ: the conductivity mass is 0.46, and α uses ⟨√m⟩² = 0.48, over 2 bands. Summed over the polar modes, α is 0.65, and with a mean phonon of 21 meV the length √(ħ/2mω) is 19.4 Å. The polaron is bound by 13.9 meV, and its mass is 0.52. With the band's anisotropy, the coupling is taken to add to the polaron's mass as α = 0.75 would in a round band. By direction and band, the masses run from about 0.077 to 2.5 or more, so one mass stands for them only roughly.", "With so narrow a calculated gap, ε∞ and a light band's mass can be far off, and the polarons' values with them."]}, "run_times": {"this_property": ["r²SCAN+rVV10 finite-difference Γ-point phonons with their ground state (10 atoms, 100 k-points): 1.7 min on 16 vCPUs (AMD EPYC).", "r²SCAN DFPT permittivity and Born charges with their ground state (10 atoms, 100 k-points, 200-point k-mesh for the density and further k-points of its own for the field's response): 7.3 min on 4 vCPUs (Intel Xeon 6975P-C).", "r²SCAN+rVV10 single point with band energies (10 atoms, 25 k-points, bands at 56 k-points): 9 s on 16 vCPUs (AMD EPYC).", "Together these used 59 vCPU-minutes."]}}